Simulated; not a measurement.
{"formula": "HgGeSe", "space_group": "Pmn2_1", "property": "Bader charges", "method": {"name": "r²SCAN+rVV10, with Bader's analysis of the density", "program": "our DFT code", "known_error": "In our tests on over 100 crystals, our DFT code's and VASP's mean charges of an element differed by 0.01 e in the median, and by about 0.3 e at most, in perchlorates, where our DFT code's match a calculation with all the electrons."}, "notes": ["A Bader charge is not an oxidation state: in a salt it's usually smaller, and in an alloy it also counts how the atoms share the space.", "Our own script averages the atoms' charges, and gives any maximum of the density on a bond between two like atoms of a non-metal or metalloid to those atoms.", "The values leave out spin–orbit coupling."], "caution": "The crystal's structure or ground state is in some doubt; see the notes after the results.", "values": {"mean_charges_e": {"Hg": 0.0, "Ge": 0.66, "Se": -0.66}, "mean_basin_volumes_Å3": {"Hg": 31.2, "Ge": 19.8, "Se": 27.9}}, "structure": {"cell": {"a": 3.644, "b": 7.457, "c": 5.806}, "sites": [["Hg", "2a", 0, 0.0284, 0], ["Ge", "2a", 0, 0.6318, 0.353], ["Se", "2a", 0, 0.6026, 0.7954]], "relaxed_in": "r²SCAN+rVV10", "starting_structure": "a calculated one from the Alexandria database"}, "ground_state": {"method": "r²SCAN+rVV10", "program": "our DFT code", "energy_above_hull_meV_per_atom": 83, "magnetic_order": "none"}, "notes_on_the_results": {"notes": ["The remaining notes are on the crystal's structure and ground state.", "The crystal's relaxation moved far from the starting structure.", "Another structure of this formula, one from Alexandria in space group P2_1/m, lies 12 meV per atom below the crystal.", "In r²SCAN+rVV10, a gap as narrow as this crystal's is often half the real one, or less."]}, "run_times": {"this_property": ["Our DFT code, r²SCAN+rVV10 single point with Bader charges (6 atoms, 240 k-points): 29 s on 4 vCPUs (AMD EPYC)."]}}